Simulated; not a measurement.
{"formula": "Cs3Pb2(CO3)3I", "space_group": "C2/m", "property": "electric field gradients and quadrupole couplings", "method": {"name": "r²SCAN", "program": "dft", "known_error": "In our tests on 74 crystals, 83 quadrupole couplings of various elements lay typically 10% from the measured ones, and within 25% four times in five, though small ones can be far off."}, "notes": ["The gradients are for atoms at rest. Vzz is the tensor's principal value of largest size. A coupling is the size of eQVzz/h, for the isotope's tabulated quadrupole moment Q (Stone, IAEA, INDC(NDS)-0833, 2021). A site's number counts its element's sites in the structure's order.", "Spin–orbit coupling is left out, which can move the gradients at and beside Pb and I. In our tests it moved some heavy elements' by next to nothing, and Bi's in Bi₂Se₃ by over half.", "We haven't compared a gradient at Pb1 and Pb2 with measurement, so the known error doesn't cover it.", "The remaining notes are on the crystal's structure and ground state.", "The gap in r²SCAN is typically 20 to 30% too narrow, by our tests.", "With spin–orbit coupling a gap in r²SCAN is usually too narrow, so it needn't be nearer the real one than the gap without."], "caution": "Some of these results are doubtful; see the notes after them.", "values": {"sites": {"Cs1": {"Vzz_1e21_V_per_m2": -3.58, "asymmetry": 0.95, "isotope": "133Cs", "quadrupole_coupling_size_MHz": 0.297, "highest_NQR_line_MHz": 0.057}, "Cs2": {"Vzz_1e21_V_per_m2": -6.12, "asymmetry": 0.79, "isotope": "133Cs", "quadrupole_coupling_size_MHz": 0.507, "highest_NQR_line_MHz": 0.101}, "Cs3": {"Vzz_1e21_V_per_m2": 9.54, "asymmetry": 0.49, "isotope": "133Cs", "quadrupole_coupling_size_MHz": 0.791, "highest_NQR_line_MHz": 0.165}, "Pb1": {"Vzz_1e21_V_per_m2": -30.9, "asymmetry": 0.14}, "Pb2": {"Vzz_1e21_V_per_m2": -26.5, "asymmetry": 0.2}, "C1": {"Vzz_1e21_V_per_m2": 2.87, "asymmetry": 0.07}, "C2": {"Vzz_1e21_V_per_m2": 2.88, "asymmetry": 0.01}, "C3": {"Vzz_1e21_V_per_m2": 2.88, "asymmetry": 0.17}, "O1": {"Vzz_1e21_V_per_m2": 11.2, "asymmetry": 0.78, "isotope": "17O", "quadrupole_coupling_size_MHz": 6.93, "highest_NQR_line_MHz": 1.9}, "O2": {"Vzz_1e21_V_per_m2": 11.0, "asymmetry": 0.81, "isotope": "17O", "quadrupole_coupling_size_MHz": 6.8, "highest_NQR_line_MHz": 1.86}, "O3": {"Vzz_1e21_V_per_m2": 11.3, "asymmetry": 0.49, "isotope": "17O", "quadrupole_coupling_size_MHz": 7.0, "highest_NQR_line_MHz": 2.01}, "O4": {"Vzz_1e21_V_per_m2": 11.3, "asymmetry": 0.56, "isotope": "17O", "quadrupole_coupling_size_MHz": 6.99, "highest_NQR_line_MHz": 1.99}, "O5": {"Vzz_1e21_V_per_m2": 11.0, "asymmetry": 0.93, "isotope": "17O", "quadrupole_coupling_size_MHz": 6.8, "highest_NQR_line_MHz": 1.82}, "O6": {"Vzz_1e21_V_per_m2": 11.5, "asymmetry": 0.63, "isotope": "17O", "quadrupole_coupling_size_MHz": 7.09, "highest_NQR_line_MHz": 2.0}, "O7": {"Vzz_1e21_V_per_m2": 11.3, "asymmetry": 0.57, "isotope": "17O", "quadrupole_coupling_size_MHz": 7.01, "highest_NQR_line_MHz": 1.99}, "I": {"Vzz_1e21_V_per_m2": 10.2, "asymmetry": 0.04, "Vzz_axis": "towards a neighbouring Pb", "isotope": "127I", "quadrupole_coupling_size_MHz": 169, "highest_NQR_line_MHz": 50.7}}}, "structure": {"cell": {"a": 24.953, "b": 5.428, "c": 12.909, "beta": 114.35}, "sites": [["Cs", "4i", 0.0178, 0, 0.1978], ["Cs", "4i", 0.207, 0, 0.8393], ["Cs", "4i", 0.2227, 0, 0.3576], ["Pb", "4i", 0.3956, 0, 0.9621], ["Pb", "4i", 0.4036, 0, 0.5231], ["C", "4i", 0.1458, 0, 0.5417], ["C", "4i", 0.1504, 0, 0.0471], ["C", "4i", 0.362, 0, 0.7121], ["O", "4i", 0.1024, 0, 0.062], ["O", "4i", 0.104, 0, 0.4414], ["O", "4i", 0.3312, 0, 0.7722], ["O", "4i", 0.3336, 0, 0.6028], ["O", "4i", 0.418, 0, 0.7595], ["O", "8j", 0.1669, 0.2055, 0.5927], ["O", "8j", 0.1746, 0.2052, 0.0392], ["I", "4i", 0.4234, 0, 0.2594]], "relaxed_in": "r²SCAN", "starting_structure": "a calculated one from the Materials Cloud three-dimensional crystals database, as copied in the data set Massive Atomic Diversity"}, "ground_state": {"method": "r²SCAN", "program": "dft", "energy_above_hull_meV_per_atom": 0, "magnetic_order": "none"}, "notes_on_the_results": {"notes": ["By Löwdin's projections, I's p orbital along the axis of Vzz holds 1.77 electrons, and the two across it 1.83 each on average. These counts move charge from anions to cations, so they compare only between sites with like neighbours, and to about 0.03 electron. In our tests an imbalance of under 0.2 electron followed the gradient poorly.", "Where the asymmetry is near 1, Vzz's sign and axis say little.", "The remaining notes are on the crystal's structure and ground state.", "The ground state's band edges weren't searched for again with spin–orbit coupling, so its gap with that may be too wide."]}, "run_times": {"this_property": ["r²SCAN single point with electric field gradients (36 atoms, 60 k-points): 24 s on 16 vCPUs (AMD EPYC).", "r²SCAN single point (36 atoms, 60 k-points): 37 s on 16 vCPUs (AMD EPYC).", "Together these used 16 vCPU-minutes."]}}